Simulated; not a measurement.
{"formula": "Y3MgCo2", "space_group": "P4/mmm", "property": "orbital make-up of the electronic states", "method": {"name": "r²SCAN, with Löwdin's projections of the states", "program": "our DFT code", "known_error": "In our tests on 61 crystals, our DFT code and VASP agreed within 0.05 eV on a centre and 1 point on a share nine times in ten, but another choice of orbitals often changes a share by 10 to 60% of itself, and typically moves a centre by 0.1 eV, or by 0.3 for an early metal's d and 0.7 for a metal's p."}, "notes": ["Our DFT code projects the states on free atoms' orbitals, made orthogonal by Löwdin's method, and our own script averages over energy, so counts and shares are approximate.", "A shell's centre is the mean energy of the middle 80% of its filled states, over all its element's atoms, and its marks are the means around their 10% and 90% points. Its count includes its share of the bonds, so a formally empty shell has one too.", "Energies are from the Fermi level, and states are counted down to −12 eV, or −17 for Y 4d. A shell may have gaps between its marks, so its centre is a mean and needn't be a level. Weight in a distant band can pull a mark far out, and the centre too.", "Densities of states are of both spins, and are converged to about 5%, except beside narrow peaks and in dips. Those at the Fermi level are averaged over about 0.1 eV, so beside a steep edge they take in its tail.", "The rest of the states lies in shells that aren't named, such as most elements' outer s, or in no orbital, as between the atoms. Most metals' empty p shells aren't projected on, so their neighbours' counts and shares take in part of that weight.", "The d shell of Y is wide enough to take in part of the neighbours' states, so its weight in the filled states and at the Fermi level can be too high.", "The remaining notes are on the crystal's structure and ground state.", "r²SCAN can give a metal moments that are too large, or that the real one lacks, and can choose the wrong order."], "structure": {"cell": {"a": 3.426, "c": 11.499}, "sites": [["Y", "1a", 0, 0, 0], ["Y", "2g", 0, 0, 0.2895], ["Mg", "1d", 0.5, 0.5, 0.5], ["Co", "2h", 0.5, 0.5, 0.1524]], "relaxed_in": "r²SCAN", "starting_structure": "a calculated one from the Alexandria database"}, "values": {"filled_shells": {"Y 4d": {"electrons_per_atom": 2.4, "centre_eV": -1.56, "lower_mark_eV": -3.2, "upper_mark_eV": -0.4}, "Co 3d": {"electrons_per_atom": 7.8, "centre_eV": -1.79, "lower_mark_eV": -2.9, "upper_mark_eV": -0.8}}, "states_at_the_fermi_level_per_eV_per_atom": 0.44, "mean_states_per_eV_per_atom_in_ranges_from_the_fermi_level": {"−1.5 to 0 eV": 1.21, "−0.3 to 0 eV": 0.51, "0 to 0.3 eV": 0.4, "0 to 1.5 eV": 0.58}, "shares_at_the_fermi_level_percent": {"Y 4d": 51, "Co 3d": 14, "the rest": 35}, "states_at_the_fermi_level_per_eV_per_atom_of_its_element": {"Y 4d": 0.45, "Co 3d": 0.18}}, "ground_state": {"method": "r²SCAN", "program": "our DFT code", "energy_above_hull_meV_per_atom": 0, "magnetic_order": "ferromagnetic"}, "notes_on_the_results": {"notes": ["Within 1.5 eV of the Fermi level the density of states, per eV and atom and averaged over about 0.1 eV, is highest (1.85) at −0.85 eV. Within 1.5 eV of the Fermi level it is lowest (0.39) at +0.25 eV."]}, "run_times": {"this_property": ["Our DFT code, r²SCAN single point with density of states (6 atoms, 300 k-points, 2,166-point k-mesh for the density of states, spin-polarised): 26 s on 16 vCPUs (AMD EPYC)."]}}